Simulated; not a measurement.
{"formula": "Ca2Pd3InGe4", "space_group": "P-4m2", "property": "orbital make-up of the electronic states", "method": {"name": "r²SCAN, with Löwdin's projections of the states", "program": "our DFT code", "known_error": "In our tests on 61 crystals, our DFT code and VASP agreed within 0.05 eV on a centre and 1 point on a share nine times in ten, but another choice of orbitals often changes a share by 10 to 60% of itself, and typically moves a centre by 0.1 eV, or by 0.3 for an early metal's d and 0.7 for a metal's p."}, "notes": ["Our DFT code projects the states on free atoms' orbitals, made orthogonal by Löwdin's method, and our own script averages over energy, so counts and shares are approximate.", "A shell's centre is the mean energy of the middle 80% of its filled states, over all its element's atoms, and its marks are the means around their 10% and 90% points. Its count includes its share of the bonds, so a formally empty shell has one too.", "Energies are from the Fermi level, and states are counted down to −12 eV, or −17 for In 5s, In 5p, Ge 4s and Ge 4p. A shell may have gaps between its marks, so its centre is a mean and needn't be a level. Weight in a distant band can pull a mark far out, and the centre too.", "Densities of states are of both spins, and are converged to about 5%, except beside narrow peaks and in dips. Those at the Fermi level are averaged over about 0.1 eV, so beside a steep edge they take in its tail.", "The rest of the states lies in shells that aren't named, such as most elements' outer s, or in no orbital, as between the atoms. Most metals' empty p shells aren't projected on, so their neighbours' counts and shares take in part of that weight.", "The empty d shell of Ca is projected on for the shares, and not for the counts.", "The d shell of Ca is wide enough to take in part of the neighbours' states, so its weight at the Fermi level can be too high.", "These states are calculated without spin–orbit coupling, which would split In 5p."], "structure": {"cell": {"a": 4.235, "c": 10.972}, "sites": [["Ca", "2g", 0, 0.5, 0.2582], ["Pd", "1a", 0, 0, 0], ["Pd", "2g", 0, 0.5, 0.6256], ["In", "1b", 0.5, 0.5, 0], ["Ge", "1c", 0.5, 0.5, 0.5], ["Ge", "1d", 0, 0, 0.5], ["Ge", "2g", 0, 0.5, 0.8483]], "relaxed_in": "r²SCAN", "starting_structure": "a calculated one from the Alexandria database"}, "values": {"filled_shells": {"Pd 4d": {"electrons_per_atom": 9.3, "centre_eV": -3.52, "lower_mark_eV": -5.1, "upper_mark_eV": -1.8}, "In 5s": {"electrons_per_atom": 1.0, "centre_eV": -6.51, "lower_mark_eV": -10.3, "upper_mark_eV": -1.8}, "In 5p": {"electrons_per_atom": 2.2, "centre_eV": -4.19, "lower_mark_eV": -9.3, "upper_mark_eV": -0.9}, "Ge 4s": {"electrons_per_atom": 1.5, "centre_eV": -8.62, "lower_mark_eV": -10.8, "upper_mark_eV": -2.4}, "Ge 4p": {"electrons_per_atom": 3.1, "centre_eV": -3.09, "lower_mark_eV": -6.3, "upper_mark_eV": -0.5}}, "states_at_the_fermi_level_per_eV_per_atom": 0.43, "mean_states_per_eV_per_atom_in_ranges_from_the_fermi_level": {"−1.5 to 0 eV": 0.49, "−0.3 to 0 eV": 0.42, "0 to 0.3 eV": 0.37, "0 to 1.5 eV": 0.3}, "shares_at_the_fermi_level_percent": {"Ge 4p": 47, "Pd 4d": 20, "Ca 3d": 14, "Ge 4s": 7, "In 5p": 4, "In 5s": 1, "the rest": 7}, "states_at_the_fermi_level_per_eV_per_atom_of_its_element": {"Ca 3d": 0.29, "Pd 4d": 0.3, "In 5s": 0.027, "In 5p": 0.17, "Ge 4s": 0.077, "Ge 4p": 0.51}}, "ground_state": {"method": "r²SCAN", "program": "our DFT code", "energy_above_hull_meV_per_atom": 56, "magnetic_order": "none"}, "notes_on_the_results": {"notes": ["Within 1.5 eV of the Fermi level the density of states, per eV and atom and averaged over about 0.1 eV, is highest (0.54) at −1.00 eV. Within 1.5 eV of the Fermi level it is lowest (0.24) at +0.70 eV."]}, "run_times": {"this_property": ["Our DFT code, r²SCAN single point with density of states, 2 runs (10 atoms, 324 k-points, 1,536-point k-mesh for the density of states): 29 to 36 s each on 16 vCPUs (AMD EPYC).", "Of these, the runs added for the analysis of the shells (methods run: r²SCAN) used 7.7 vCPU-minutes.", "Of these, the runs added for the analysis of the Fermi level (methods run: r²SCAN) used 9.6 vCPU-minutes.", "A calculation may also rest on runs that weren't added for it."]}}